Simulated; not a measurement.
{"formula": "Ti2VPt", "space_group": "P4_2/mmc", "property": "orbital make-up of the electronic states", "method": {"name": "r²SCAN, with Löwdin's projections of the states", "program": "our DFT code", "known_error": "In our tests on 61 crystals, our DFT code and VASP agreed within 0.05 eV on a centre and 1 point on a share nine times in ten, but another choice of orbitals often changes a share by 10 to 60% of itself, and typically moves a centre by 0.1 eV, or by 0.3 for an early metal's d and 0.7 for a metal's p."}, "notes": ["Our DFT code projects the states on free atoms' orbitals, made orthogonal by Löwdin's method, and our own script averages over energy, so counts and shares are approximate.", "A shell's centre is the mean energy of the middle 80% of its filled states, over all its element's atoms, and its marks are the means around their 10% and 90% points. Its count includes its share of the bonds, so a formally empty shell has one too.", "Energies are from the Fermi level, and states are counted down to −12 eV, or −17 for Ti 3d and V 3d. A shell may have gaps between its marks, so its centre is a mean and needn't be a level. Weight in a distant band can pull a mark far out, and the centre too.", "Densities of states are of both spins, and are converged to about 5%, except beside narrow peaks and in dips. Those at the Fermi level are averaged over about 0.1 eV, so beside a steep edge they take in its tail.", "The rest of the states lies in shells that aren't named, such as most elements' outer s, or in no orbital, as between the atoms. Most metals' empty p shells aren't projected on, so their neighbours' counts and shares take in part of that weight.", "These states are calculated without spin–orbit coupling, which would split Pt 5d."], "caution": "The crystal's structure or ground state is in some doubt; see the notes after the results.", "values": {"filled_shells": {"Ti 3d": {"electrons_per_atom": 3.0, "centre_eV": -1.48, "lower_mark_eV": -4.6, "upper_mark_eV": -0.2}, "V 3d": {"electrons_per_atom": 3.9, "centre_eV": -1.4, "lower_mark_eV": -4.2, "upper_mark_eV": -0.4}, "Pt 5d": {"electrons_per_atom": 8.8, "centre_eV": -4.33, "lower_mark_eV": -4.9, "upper_mark_eV": -3.0}}, "states_at_the_fermi_level_per_eV_per_atom": 0.93, "mean_states_per_eV_per_atom_in_ranges_from_the_fermi_level": {"−1.5 to 0 eV": 1.41, "−0.3 to 0 eV": 1.06, "0 to 0.3 eV": 0.74, "0 to 1.5 eV": 1.02}, "shares_at_the_fermi_level_percent": {"Ti 3d": 55, "V 3d": 27, "Pt 5d": 7, "the rest": 11}, "states_at_the_fermi_level_per_eV_per_atom_of_its_element": {"Ti 3d": 1.03, "V 3d": 1.0, "Pt 5d": 0.25}}, "structure": {"cell": {"a": 4.959, "c": 4.913}, "sites": [["Ti", "4j", 0.2538, 0, 0], ["V", "2f", 0.5, 0.5, 0.25], ["Pt", "2c", 0, 0.5, 0]], "relaxed_in": "r²SCAN", "starting_structure": "a calculated one from the Open Quantum Materials Database"}, "ground_state": {"method": "r²SCAN", "program": "our DFT code", "energy_above_hull_meV_per_atom": 11, "magnetic_order": "antiferromagnetic", "kind_of_order_is_decided_in_this_method": false}, "notes_on_the_results": {"notes": ["Within 1.5 eV of the Fermi level the density of states, per eV and atom and averaged over about 0.1 eV, is highest (1.92) at −1.15 eV. It stays above half of that from −1.43 to −0.03 eV. Within 1.5 eV of the Fermi level it is lowest (0.68) at +0.20 eV.", "The remaining notes are on the crystal's structure and ground state.", "The crystal lies 11 meV per atom above another structure of this formula, one from OQMD in space group Ama2.", "The magnetic order is undecided, since the lowest states are too close to rank with confidence. DFT often gives a metal weak moments that the real one lacks, so this one's may not be real."]}, "run_times": {"this_property": ["Our DFT code, r²SCAN single point with density of states (8 atoms, 7×7×7 k-mesh, 2,366-point k-mesh for the density of states, spin-polarised): 53 s on 16 vCPUs (AMD EPYC)."]}}